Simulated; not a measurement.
{"formula": "AgBiTe2", "space_group": "Pnma", "property": "relaxed structure and formation energy", "method": {"name": "r²SCAN+rVV10", "program": "dft"}, "notes": ["A learned potential took the relaxation's first steps, and DFT finished it. No distortion of lower symmetry was looked for, except any that an order of spins or orbitals brings, so the crystal may be unstable against one.", "The values with spin–orbit coupling rest on a further run, with no atom moved. All the others leave it out. In our tests on four compounds of Pb, formation energies lay 0.12 eV per atom below measured enthalpies on average without the coupling, and 0.03 below with it.", "The hull is built from a list of measured and predicted phases of these elements, in the same method. Most of those were relaxed by a learned potential and then loosely by DFT, which in a few left the potential's cell as it was.", "In our tests the cohesive energies of 22 transition metals missed by 0.4 eV per atom on average, and a compound carries its elements' errors in proportion.", "Without spin–orbit coupling, which lowers free atoms of Tl, Pb, Bi and Po, the cohesive energy is too high.", "A label such as Te1 counts that element's sites, in the structure's order.", "The formation energy is relative to fcc Ag, rhombohedral Bi and trigonal Te.", "Its band edges weren't searched for again with spin–orbit coupling, so its gap with that may be too wide. Its two gaps alone don't show whether spin–orbit coupling has inverted the bands.", "r²SCAN+rVV10 puts Cu's and Ag's filled d levels too high, so such a compound's gap is typically 0.6 to 1.1 eV too narrow, and can close.", "With spin–orbit coupling a gap in r²SCAN+rVV10 is usually too narrow, unless the bands are inverted, so it needn't be nearer the real one than the gap without."], "caution": "Some of these results are doubtful; see the notes after them.", "values": {"formation_energy_eV_per_atom": -0.135, "energy_above_hull_meV_per_atom": 62, "cohesive_energy_eV_per_atom": 2.82, "band_gap_eV": 0.83, "gap_is_direct": false, "least_direct_gap_eV": 0.98, "density_g_per_cm3": 7.37, "volume_Å3_per_atom": 32.2, "magnetic_order": "none", "formation_energy_with_spin_orbit_eV_per_atom": -0.082, "band_gap_with_spin_orbit_eV": 0.35, "least_direct_gap_with_spin_orbit_eV": 0.48, "dimensions_of_bonding": 3, "is_polar": false, "nearest_neighbours_Å": {"Ag–Te": 2.73, "Bi–Te": 2.98}, "neighbours": {"Ag": "4 Te (1 at 2.73, 1 at 2.81 and 2 at 2.89 Å) and 1 Bi at 3.45 Å [AgTe₄, with angles of 99, 102, 106 and 140°]", "Bi": "6 Te at 2.98 to 3.42 Å and 1 Ag at 3.45 Å [BiTe₆ octahedron, uneven bonds, angles 81 to 96°]", "Te1": "2 Ag at 2.89 Å and 3 Bi (1 at 2.98 and 2 at 3.24 Å)", "Te2": "2 Ag at 2.73 and 2.81 Å (91° apart) and 3 Bi (2 at 3.10 and 1 at 3.42 Å)"}, "shortest_distances_of_other_pairs_Å": {"Ag–Ag": 3.96}, "lowest_mixture_of_other_formulas": [{"formula": "Bi2Te3", "space_group": "R-3m", "share_of_atoms": 0.625, "formation_energy_eV_per_atom": -0.268, "structure_is_from": "the Materials Project"}, {"formula": "Ag2Te", "space_group": "P2_1/c", "share_of_atoms": 0.375, "formation_energy_eV_per_atom": -0.081, "structure_is_from": "the Materials Project"}], "energy_above_that_mixture_meV_per_atom": 62}, "measured": ["Measured on AgBiTe2 (rocksalt (B1), Fm-3m): band gap 0.3 eV.", "Measured on AgBiTe2 (phase not stated): density 8.14 g/cm³ (X-ray density).", "Measured on AgBiTe2 (P-3m1): volume 29.89 Å³/atom (diffraction)."], "structure": {"cell": {"a": 7.463, "b": 4.492, "c": 15.37}, "sites": [["Ag", "4c", 0.253, 0.25, 0.2072], ["Bi", "4c", 0.25, 0.25, 0.9827], ["Te", "4c", 0.0943, 0.25, 0.6149], ["Te", "4c", 0.4098, 0.25, 0.3678]], "relaxed_in": "r²SCAN+rVV10", "before_relaxation": {"source": "a calculated one from the Alexandria database", "space_group": "Pnma", "cell": {"a": 7.401, "b": 4.559, "c": 16.565}, "sites": [["Ag", "4c", 0.2416, 0.25, 0.1803], ["Bi", "4c", 0.2514, 0.25, 0.9525], ["Te", "4c", 0.1349, 0.25, 0.593], ["Te", "4c", 0.3655, 0.25, 0.3397]]}}, "notes_on_the_results": {"notes": ["The crystal's relaxation moved far from the starting structure.", "Through its 4 Te, Ag shares a face with 1 Bi, and corners with 4 Ag (Ag–Te–Ag 91 to 102°) and 9 Bi. Through its 6 Te, Bi shares a face with 1 Ag, edges with 6 Bi, and corners with 9 Ag.", "Another structure of this formula, one from the Materials Project in space group R-3m, lies 49 meV per atom below the crystal. That structure has a formation energy of −0.184 eV per atom and 29.1 Å³ per atom, and is listed with 4 atoms in its primitive cell. On its own mesh of k-points, that structure's gap is 0.1 eV in r²SCAN+rVV10 (a full calculation, which looks between those k-points, may find it up to 1 eV narrower, or closed). The Materials Project or the COD lists a sample in that space group.", "No moments survive from a start with parallel spins.", "The band gap is indirect, from a point near k = (0.24, 0, 0.16) to Γ. At their nearest, the two edges' k-points lie 0.21 Å⁻¹ apart. The least direct gap lies at a point near k = (0.19, 0, 0). Here k is in the reciprocal axes of the conventional cell."], "on_the_method": {"known_error": "On compounds with a large volume per atom in our tests, it missed measured formation enthalpies by 0.06 eV per atom and volumes by 1.7% on average. Its competing phases and elements may have used any of our builds. Put on one zero, their energies agreed within 0.13 meV per atom in nine of ten, but about one magnetic run in fifty ended in another state."}}, "run_times": {"relaxation_and_ground_state": ["The learned potential PET-MAD, first guess at the structure, which DFT may not use (16 atoms): 17 s on 4 vCPUs (AMD EPYC).", "r²SCAN+rVV10 single point, 2 runs (16 atoms): 24 s (24 k-points) and 34 s (16 k-points, spin-polarised) on 4 vCPUs (Intel Xeon).", "r²SCAN+rVV10 single point, 2 runs (16 atoms): 12 s (96 k-points) and 13 s (80 k-points) on 16 vCPUs (Intel Xeon).", "r²SCAN+rVV10 relaxation, 2 runs (16 atoms): 46 s (48 k-points, 10 steps) and 49 s (16 k-points, 14 steps) on 16 vCPUs (Intel Xeon).", "r²SCAN+rVV10 single point with band energies, 3 runs (16 atoms, 48 k-points): from 15 s (bands at 71 k-points) to 17 s (bands at 20 k-points) on 16 vCPUs, summing to 47 s.", "r²SCAN+rVV10+SOC single point with band energies (16 atoms, 24 k-points, bands at 14 k-points): 50 s on 16 vCPUs (Intel Xeon).", "Together these used 63 vCPU-minutes."]}}